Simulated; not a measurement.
{"formula": "InAl3N4", "space_group": "Cm", "property": "a calculation that gave no result", "of": {"calculation": "a search for hops corrected by DFT", "settings": {"ion": "N", "by": "vacancy", "directions": 3}}, "method": {"name": "a search for hops corrected by DFT, for the crystal as relaxed in r²SCAN", "program": "UPET 0.3.1, and the DFT code"}, "notes": ["The remaining notes are on the crystal's structure and ground state.", "The gap in r²SCAN is typically 20 to 30% too narrow, by our tests."], "structure": {"cell": {"a": 11.774, "b": 3.202, "c": 5.575, "beta": 117.84}, "sites": [["In", "2a", 0, 0, 0], ["Al", "2a", 0.2443, 0, 0.5813], ["Al", "2a", 0.4968, 0, 0.5036], ["Al", "2a", 0.7546, 0, 0.0932], ["N", "2a", 0.2037, 0, 0.2049], ["N", "2a", 0.4232, 0, 0.734], ["N", "2a", 0.6861, 0, 0.6944], ["N", "2a", 0.9375, 0, 0.2983]], "relaxed_in": "r²SCAN", "starting_structure": "an ordered model of a disordered alloy, made by putting other elements into a structure from the Materials Project or the Crystallography Open Database and relaxing it with the learned potential PET-OMat"}, "ground_state": {"method": "r²SCAN", "program": "dft", "energy_above_hull_meV_per_atom": 85, "magnetic_order": "none"}, "notes_on_the_results": {"notes": ["No barrier is given for N by vacancies in all three directions, since DFT didn't settle the saddle in 10 steps from the learned potential's structure. The search ran in the learned potential PET-MAD, in a supercell of 72 atoms that repeats every 9.6 Å, with the crystal's lattice held. The vacancy is made by removing N³⁻, against a uniform background charge. A real vacancy may take a lower charge than that. As the potential relaxes it in this supercell, without DFT, the vacancy is lowest at N2. It is 1.33 eV higher at N4, 1.38 eV higher at N1 and 3.01 eV higher at N3. Energies are counted from the vacancy's lowest form, and the potential's values, in the same supercell, are in brackets. Those come from structures that the potential relaxed and DFT didn't. The vacancy's hops calculated in r²SCAN are one from N2 to N1, of 3.50 Å, with its saddle at 3.21 eV (5.93); one from N2 to N4, of 3.46 Å, at 3.23 eV (5.62); one from N2 to N4, of 2.98 Å, at 3.31 eV (4.55). DFT's steps broke off before they had settled the saddle at 3.23 eV, so that energy is only the last step's, and is no result. The potential's own energies, on structures that it relaxed and DFT didn't, give 5.93 eV in this supercell. Taken as they stand, DFT's give a path in all three directions at 3.23 eV. That figure comes from a run that broke down, so it is no result. The path also needs 2 other kinds of hop, with lower saddles, which only the potential calculated. In the supercell the potential has 6.14 eV for the saddle that limits its own easiest path, and on the same structures, with no atom moved, a second potential, PET-OMat, has 6.53 eV."]}, "run_times": {"this_calculation": ["The learned potential PET-MAD, relaxations and nudged elastic bands for a vacancy's hops (71 atoms, at least 17 paths, minima and saddles relaxed again with 287 atoms): 29 min on 16 vCPUs (AMD EPYC).", "The learned potential PET-MAD, finite-difference Hessian to precondition DFT's steps, 4 runs (71 atoms): 42 to 88 s each on 4 vCPUs, summing to 4.4 min.", "r²SCAN single point, 32 runs (71 atoms, 1 k-point, charged cell): 10 to 22 s each on 4 vCPUs, summing to 7.8 min.", "Together these used 8.5 vCPU-hours."]}}